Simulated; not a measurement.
{"formula": "NaCrSi2O6", "space_group": "C2/c", "property": "magnetocrystalline anisotropy and orbital moments", "method": {"name": "r²SCAN with spin–orbit coupling, in the projected form, by second variation", "program": "dft", "known_error": "On insulators with first-row d³ or high-spin d⁵ ions in our tests, it missed the measured anisotropy by up to 0.35 meV per magnetic atom. On eight of those in the DFT code, second variation missed by up to 0.13 meV, which was half of that crystal's measured value, and gave the wrong sign for one with a tiny anisotropy. r²SCAN has no unique form for spins that can tilt. On 60 random magnets with small cells, in the DFT code but with older PAW data and coarser k-meshes, the spin–orbit part in its multicollinear form, which we trust less, differed from the projected form's by a median of 21%, and had the other sign for 6. In the projected form, second variation came within 10% of self-consistent runs for 56 of the 58 of those that had both."}, "notes": ["These values belong to the calculated collinear order, which may well not be the real one, and another order would have others.", "The anisotropy is for 0 K, and includes the dipolar energy. We haven't tested the orbital moments against measurements.", "The remaining notes are on the crystal's structure and ground state.", "In our tests on oxides, the gap in r²SCAN with a U missed measured ones by 0.5 eV on average, and was about as often too wide as too narrow.", "r²SCAN+U can choose the wrong magnetic order, or give one to a crystal that really has none."], "caution": "Some of these results are doubtful; see the notes after them.", "values": {"anisotropy_constant_MJ_per_m3": 0.051, "anisotropy_energy_meV_per_magnetic_atom": 0.034, "easy_axis": "[−0.03 0 1]", "hard_axis": "[1 0 0.63]", "direction_is_clear_of_the_known_error": false, "spin_magnetisation_T": 0.33, "orbital_moments_μB": {"spins along [−0.03 0 1]": {"Cr": -0.025}, "spins along b": {"Cr": -0.025}}}, "structure": {"cell": {"a": 9.593, "b": 8.714, "c": 5.28, "beta": 107.68}, "sites": [["Na", "4e", 0, 0.2006, 0.25], ["Cr", "4e", 0, 0.5924, 0.25], ["Si", "8f", 0.2072, 0.0916, 0.7648], ["O", "8f", 0.114, 0.4201, 0.1375], ["O", "8f", 0.1393, 0.2589, 0.6944], ["O", "8f", 0.1467, 0.0097, 0.9899]], "relaxed_in": "r²SCAN+U (U = 1 eV on Cr)", "starting_structure": "a measured one from the Crystallography Open Database"}, "measured": ["The measured direction of the moments is perpendicular to the 8.7 Å axis, at 1.5 K, by neutron diffraction, on a powder (Tian et al., Physical Review B, 2019).", "A measured direction is that of the real order, which may not be the calculated one, and can change with temperature."], "ground_state": {"method": "r²SCAN+U", "program": "dft", "energy_above_hull_meV_per_atom": 0, "magnetic_order": "ferromagnetic", "kind_of_order_is_decided_in_this_method": false}, "notes_on_the_results": {"notes": ["Spin–orbit coupling is added to the collinear state by second variation. In r²SCAN the spin moments within atomic spheres are Cr 2.40 μB. This calculation leaves out the U, so its moments and gap differ from the ground state's. Without spin–orbit coupling, and on a rough k-mesh, the gap is about 3.0 eV.", "The easiest direction comes out as [−0.03 0 1]. Spins along b cost 0.0335 meV per magnetic atom more, and along [1 0 0.63], the hardest, 0.0481. The barrier between the first two is K = 0.051 MJ/m³. K is less than semilocal functionals usually miss by in an insulator, so which direction is easier isn't settled.", "In meV per magnetic atom, the energy along b less that along [−0.03 0 1] is made of +0.0098 from spin–orbit coupling in second variation and +0.0237 from the dipolar fields between the atoms (without a sample's shape). Half the change in each element's spin–orbit energy is Na +0.0000, Cr +0.0072, Si +0.0014, O +0.0013. That splits what two elements cause together equally between them, and would add up to the first part if second order were exact.", "Orbital moments are means over a site's atoms, projected on orthogonalised (Löwdin) atomic orbitals, in second variation, and positive where parallel to the atom's spin.", "The anisotropy field 2|K|/M would be 0.386 T and the hardness 0.76, but no field, magnetic hardness or energy product is given as a value, since K's sign isn't settled.", "The dipolar part is summed over the spin density of the run without spin–orbit coupling. It leaves out each atom's field on itself, taking an atom to be all the points that lie nearest to it. With touching spheres as the atoms, it would be +0.0231 meV per magnetic atom, in place of +0.0237.", "In its projected form, r²SCAN sees the spin density only along the direction that is being tested, so a tilt of the spins away from that direction has no exchange field.", "The finest k-mesh has 360 points, with a smearing of 0.05 eV. The directions are compared by their free energies at that smearing. The PAW data and the cutoff, of 594 eV, are the defaults of the DFT code.", "The remaining notes are on the crystal's structure and ground state.", "The magnetic order is undecided, since the lowest states are too close to rank with confidence.", "The gap depends on the order: in r²SCAN+U and on the same k-points, another state, with opposed spins and no net moment, has a gap that is 0.12 eV wider."]}, "run_times": {"this_property": ["r²SCAN single point (20 atoms, 45 k-points, spin-polarised): 38 s on 4 vCPUs (Intel Xeon).", "NumPy and SciPy, dipolar sum over the spin density: 24 s on 4 vCPUs (Intel Xeon).", "r²SCAN single point with force-theorem magnetic anisotropy, continued from the converged state (20 atoms, 45 k-points, 360-point k-mesh for the non-self-consistent bands, spin-polarised): 4.5 min on 4 vCPUs (Intel Xeon).", "Together these used 22 vCPU-minutes."]}}